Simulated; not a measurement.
{"formula": "Pu2Br2F3", "space_group": "C2/m", "property": "Bader charges", "method": {"name": "r²SCAN+U (U = 1 eV on Pu), with Bader's analysis of the density", "program": "our DFT code", "known_error": "In our tests on over 100 crystals, our DFT code's and VASP's mean charges of an element differed by 0.01 e in the median, and by about 0.3 e at most, in perchlorates, where our DFT code's match a calculation with all the electrons."}, "notes": ["A Bader charge is not an oxidation state: in a salt it's usually smaller, and in an alloy it also counts how the atoms share the space.", "Our own script averages the atoms' charges, and gives any maximum of the density on a bond between two like atoms of a non-metal or metalloid to those atoms.", "The values leave out spin–orbit coupling.", "The remaining notes are on the crystal's structure and ground state.", "r²SCAN+U can choose the wrong magnetic order, or give one to a crystal that really has none."], "caution": "The crystal's structure or ground state is in some doubt; see the notes after the results.", "structure": {"cell": {"a": 10.988, "b": 3.97, "c": 7.229, "beta": 116.68}, "sites": [["Pu", "4i", 0.351, 0, 0.7746], ["Br", "4i", 0.368, 0, 0.2189], ["F", "2a", 0, 0, 0], ["F", "4i", 0.1648, 0, 0.4261]], "relaxed_in": "r²SCAN+U (U = 1 eV on Pu)", "starting_structure": "a calculated one from the Alexandria database"}, "values": {"mean_charges_e": {"Pu": 1.91, "Br": -0.69, "F": -0.81}, "mean_basin_volumes_Å3": {"Pu": 19.6, "Br": 31.3, "F": 13.0}}, "ground_state": {"method": "r²SCAN+U", "program": "our DFT code", "energy_above_hull_meV_per_atom": 37, "magnetic_order": "antiferromagnetic"}, "notes_on_the_results": {"notes": ["The remaining notes are on the crystal's structure and ground state.", "The ground state's moments on plutonium are the spins alone, without the orbital moments that spin–orbit coupling brings. The real moments on plutonium, and their order, may be quite different, or they may vanish."]}, "run_times": {"this_property": ["Our DFT code, r²SCAN+U single point with Bader charges (28 atoms, 72 k-points, spin-polarised): 2.8 min on 16 vCPUs (Intel Xeon)."]}}